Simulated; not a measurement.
{"formula": "Pt2Te3", "space_group": "R-3m", "property": "pair of antisites", "of": {"defect": "Pt and Te on each other's sites", "charge": 0}, "method": {"name": "r²SCAN+rVV10 supercell, relaxed in a fixed cell", "program": "dft", "known_error": "It wasn't checked against measurement; in seven tests a larger cell changed it by up to 0.34 eV, and may change it by more where the two atoms aren't neighbours or leave their sites."}, "notes": ["Two nearby atoms of unlike elements, from among Pt and Te, were exchanged in a supercell of 80 atoms that repeats every 10.6 Å, and all atoms were relaxed in the fixed cell.", "An element's sites are numbered in the order in which the structure lists them.", "The values leave out spin–orbit coupling."], "structure": {"cell": {"a": 4.012, "c": 51.682}, "sites": [["Pt", "6c", 0, 0, 0.0514], ["Pt", "6c", 0, 0, 0.1526], ["Te", "6c", 0, 0, 0.255], ["Te", "6c", 0, 0, 0.3585], ["Te", "6c", 0, 0, 0.4626]], "relaxed_in": "r²SCAN+rVV10", "starting_structure": "a calculated one from the Materials Project"}, "values": {"energy_to_exchange_two_nearby_atoms_eV": 2.49}, "ground_state": {"method": "r²SCAN+rVV10", "program": "dft", "energy_above_hull_meV_per_atom": 0, "magnetic_order": "none"}, "notes_on_the_results": {"notes": ["The cheapest pair is Pt2–Te3 (2.61 Å), whose exchange takes 2.49 eV.", "The mean distance to the atoms that were nearest to each site goes from 2.67 to 2.91 Å with Te on Pt2's site (4 Pt and 2 Te, which end at 2.60 to 3.21 Å) and from 2.61 to 2.73 Å with Pt on Te3's site (1 Te and 2 Pt, which end at 2.60 to 2.80 Å). The distances that shorten by 0.4 Å or more, to under 3.6 Å, are 1 Pt–Te from 3.50 to 2.76 Å, 2 Pt–Te from 3.51 to 2.92 Å and 2 Pt–Te from 4.01 to 3.53 Å. One Pt atom moves by 0.6 Å.", "The final run's finer k-points raised the swap's energy by 0.31 eV, which is included. A learned potential (PET-OMat) gave DFT its first guesses, and found no other low minimum by pushing the atoms around this pair, leaving aside any in which it goes back. Also relaxed: Pt2–Te2 (6.98 Å), 0.53 eV higher; Pt2–Te1 (4.48 Å), 0.54 eV higher; Pt1–Te2 (2.68 Å), 0.61 eV higher; Pt1–Te1 (2.70 Å), 0.62 eV higher. That comparison is only on the relaxation's coarser k-points. A further pair was relaxed only with that potential, which puts Pt1–Te3 (4.64 Å) higher, though it can misrank them.", "The remaining notes are on the crystal's structure and ground state.", "The crystal's relaxation began in space group C2/m with 10 atoms in the primitive cell, and ended within 0.03 Å of the higher symmetry of space group R-3m."]}, "run_times": {"this_property": ["The learned potential PET-OMat, relaxations of a supercell with an antisite pair (80 atoms, 6 defect positions): 45 s on 16 vCPUs (AMD EPYC).", "r²SCAN+rVV10 relaxation in a fixed cell, 6 runs (80 atoms, 8 k-points): from 1.9 min (5 steps) to 2.6 min (6 steps) on 16 vCPUs (AMD EPYC), summing to 13 min.", "r²SCAN+rVV10 single point, 12 runs: from 32 s (10 atoms, 768 k-points) to 6.5 min (80 atoms, 96 k-points) on 16 vCPUs (AMD EPYC), summing to 36 min.", "r²SCAN+rVV10 single point (10 atoms, 64 k-points): 17 s on 4 vCPUs (AMD EPYC).", "Together these used 13 vCPU-hours.", "Its runs, timed or not, include those on the perfect crystal."]}}